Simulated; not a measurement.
{"formula": "(NH4)2PaF7", "space_group": "P2_1/c", "property": "surface energy and band edges", "of": {"face": "(1 0 0)", "termination": "half a plane of H2F2, with H at 0.24 Å beneath it as cut"}, "method": {"name": "r²SCAN+rVV10 on a slab, with HSE06 for the band edges that are marked so", "program": "dft", "known_error": "In our tests on ten faces, ionisation energies were on average 0.4 eV off in HSE06 and 0.8 in r²SCAN, and up to 1.1 and 1.7 too low (MgO), and seven faces' affinities 0.3 and 0.4 eV off on average, and up to 0.9 and 1.2; the surface energy is untested."}, "notes": ["Layers, chains or molecules can stay where the learned potential left them, with forces under the limit, so the outer atoms' moves are unsure.", "The cut leaves half of one plane on each side, and a face that ends in a whole plane can have very different values.", "The slab is bare and stoichiometric. A learned potential (PET-OMat) chose its cut and starting positions, from which r²SCAN+rVV10 relaxed it, with its middle held. A reconstruction may have been missed.", "The remaining notes are on the crystal's structure and ground state.", "Few compounds of Pa have been made, so a missing competing phase is likelier than usual.", "Where empty 5f levels set the gap, that in r²SCAN+rVV10 can be far narrower than a hybrid functional's, and we haven't tested it against measurement.", "With spin–orbit coupling a gap in r²SCAN+rVV10 is usually too narrow, so it needn't be nearer the real one than the gap without."], "caution": "Some of these results are doubtful; see the notes after them.", "structure": {"cell": {"a": 8.069, "b": 6.838, "c": 11.717, "beta": 90.36}, "sites": [["N", "4e", 0.0567, 0.0356, 0.3283], ["N", "4e", 0.4355, 0.5162, 0.1698], ["H", "4e", 0.0287, 0.5578, 0.1085], ["H", "4e", -0.0012, 0.0504, 0.2508], ["H", "4e", 0.1082, 0.6015, 0.8342], ["H", "4e", 0.1489, 0.1384, 0.336], ["H", "4e", 0.3491, 0.5937, 0.2157], ["H", "4e", 0.3756, 0.0918, 0.6252], ["H", "4e", 0.5203, 0.0422, 0.7262], ["H", "4e", 0.4951, 0.6105, 0.1164], ["Pa", "4e", 0.2473, 0.5246, 0.4951], ["F", "4e", 0.0001, 0.5781, 0.5943], ["F", "4e", 0.1856, 0.2461, 0.0783], ["F", "4e", 0.2016, 0.6652, 0.019], ["F", "4e", 0.2065, 0.6638, 0.3246], ["F", "4e", 0.3156, 0.1923, 0.8657], ["F", "4e", 0.3284, 0.5786, 0.6673], ["F", "4e", 0.4911, 0.6647, 0.4551]], "relaxed_in": "r²SCAN+rVV10", "starting_structure": "a measured one from the Crystallography Open Database", "slab": {"atoms": 216, "thickness_A": 24.2, "surface_cell": {"a": 6.84, "b": 11.72, "gamma": 90.0}}}, "values": {"surface_energy_J_per_m2": 0.38, "ionisation_energy_eV": 8.43, "electron_affinity_eV": 3.79, "ionisation_energy_hse06_eV": 9.5, "electron_affinity_hse06_eV": 3.19, "gap_at_face_eV": 4.64, "tensile_surface_stress_averaged_over_directions_N_per_m": 0.1, "outer_atoms_move_out_from_slab_middle_A": {"H": 0.36, "F": 0.01}}, "ground_state": {"method": "r²SCAN+rVV10", "program": "dft", "energy_above_hull_meV_per_atom": 0, "magnetic_order": "none"}, "notes_on_the_results": {"notes": ["Relaxing forms new N–H bonds of 1.03 Å in place of severed ones.", "It moves H atoms by up to 2.1 Å, so the values are of a face that has rearranged, and may no longer end as it was cut.", "The cut breaks 5.0 N–H (1.03 Å) and 5.0 Pa–F (2.34 Å) bonds per nm², besides 5.0 H–F (2.03 Å) contacts and 5.0 H···F (2.03 Å) hydrogen bonds, for the two new faces together.", "The values leave out spin–orbit coupling, which takes the crystal's gap from 4.64 to 4.30 eV, and can move both band edges.", "Another cut of this face gives 0.36 J/m².", "The remaining notes are on the crystal's structure and ground state.", "The ground state's band edges weren't searched for again with spin–orbit coupling, so its gap with that may be too wide."]}, "run_times": {"this_property": ["The learned potential PET-OMat, first guess at the structure, which DFT may not use (72 atoms): 40 s on 4 vCPUs (AMD EPYC).", "The learned potential PET-OMat, screening and relaxations of candidate slabs, 5 runs: from 9 s (at most 128 atoms) to 20 min (at most 200 atoms, 6 faces) on 16 vCPUs, summing to 36 min.", "r²SCAN+rVV10 relaxation in a fixed cell, 8 runs (6 k-points, cell with vacuum): from 60 s (144 atoms, 12 steps) to 5.8 min (216 atoms, 13 steps) on 16 vCPUs, summing to 17 min.", "r²SCAN+rVV10 single point, 15 runs: from 21 s (72 atoms, 18 k-points) to 2.1 min (216 atoms, 6 k-points, cell with vacuum) on 16 vCPUs, summing to 15 min.", "r²SCAN+rVV10 single point with band energies, 6 runs: from 6 s (72 atoms, 8 k-points, bands at 1 k-point) to 4.6 min (216 atoms, 6 k-points, bands at 17 k-points, cell with vacuum) on 16 vCPUs, summing to 15 min.", "HSE06 single point with band energies (72 atoms, 8 k-points, bands at 1 k-point): 4.0 min on 16 vCPUs (Intel Xeon).", "HSE06 single point, 3 runs (144 atoms, cell with vacuum): from 67 min (2 k-points) to 3.9 h (4 k-points) on 32 vCPUs, summing to 6.3 h.", "HSE06 single point (72 atoms, 4 k-points, cell with vacuum): 5.5 min on 16 vCPUs (AMD EPYC).", "Together these used 225 vCPU-hours.", "These runs were for 4 cuts of its faces together."]}}